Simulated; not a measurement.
{"material": "amorphous Ba₀.₆Si₀.₄O₁.₄ on 4H-SiC", "family": "amorphous insulators on GaN and silicon carbide", "design": {"channel": "4H-SiC", "host": "Ba", "guest": "Si", "share": 0.4, "nitrogen": 0}, "what": "band alignment of amorphous Ba₀.₆Si₀.₄O₁.₄ on 4H-SiC(0001)", "method": "The line-up is the mean of 10 stacks in r²SCAN, and the insulator's edges are the median of 6 vibrating cells in dielectric-dependent PBE0. All were quenched with the learned potential PET-MAD. The channel's edges are HSE06's, with spin–orbit coupling. The code is our DFT code, but for the channel's lattice and spin–orbit shift and the permittivity, which are VASP's. The interfaces are abrupt, with no interlayer. A stack has a gap if r²SCAN gives it over 0.3 eV at its one k-point. The others are averaged in, and the barriers are unsound if they are the majority. The optical permittivity is from r²SCAN in VASP.", "check_against_measurements": {"summary": "Barriers for holes were compared with 18 photoemission values from three groups, mostly of simple oxides on GaN. A change of insulator within one group's values was 0.63 eV off, against 1.03 eV for predicting no change, but among the metal oxides alone it was hardly better than predicting no change. Barriers for electrons failed the same check (1.6 eV off, no better than no change), and oxynitrides, the interface's own dipole and the other properties are unchecked.", "properties": {"barrier for holes": {"bar": "missed, with an error in a change of 0.63 eV, where 0.5 was allowed and predicting no change gives 1.03", "least_change_taken_as_resolved": "0.65 eV"}}, "failed": {"barrier for electrons": "an error in a change of 1.63 eV, against a bar of 0.50 and 1.60 for predicting no change"}}, "known_limit": "Against 12 measured cases on GaN and SiC, ten of this method's conduction edges were within about 0.8 eV, as often high as low. MgO's was about 3 eV too low, and that of an oxide of Al and Ti 1.5 eV too high. So a change in the barrier for electrons between insulators was no better than predicting none.", "caveats": ["By our own rule, a cell is partly crystallised if its cations' strongest Bragg peak is over half a perfect crystal's. Glassy ones have 0.15 to 0.4 of it, and some lie between.", "The hybrid's gaps of these glasses can miss those of real films by about 2 eV either way. Silica's is 9.9 eV against a measured 8.9 (Afanas'ev and Stesmans, 2000), and MgO's barriers on GaN are 2.3 eV for holes and 0.1 for electrons, against a measured 1.2 and 2.8 (Supardan and colleagues, 2019)."], "percent_of_stacks_with_a_gap": 100.0, "channel_gap_ev": 3.137, "values": {"electron_barrier_ev": 1.07, "hole_barrier_ev": 2.07, "insulator_gap_ev": 6.277, "density_g_cm3": 4.398, "optical_permittivity": 2.859}, "standard_errors_of_sampling": {"electron_barrier_ev": 0.298, "hole_barrier_ev": 0.292, "insulator_gap_ev": 0.208, "density_g_cm3": 0.024, "optical_permittivity": 0.014}, "partly_crystallised_but_counted_with_the_rest": {"stacks": "0 of 10", "cells_of_the_glass": "0 of 6"}, "definitions": "The barrier for holes is the channel's valence edge less the insulator's, and that for electrons is the insulator's conduction edge less the channel's. By our own rule, the glass's valence edge passes over one filled level for every 20 anions, which in oxides usually puts it 0.2 to 0.7 eV under the highest, and with nitrogen can put it further. Its conduction edge passes over up to as many empty levels that are spread over fewer than ten atoms.", "run_times": ["r²SCAN and HSE06 on the channel's crystal in our DFT code (8 atoms): 8 s on 16 vCPUs (Intel Xeon).", "melt, quench and vibrations of the glass with PET-MAD, 6 runs (101 atoms): 2,441 to 2,555 s each on 4 vCPUs (AMD EPYC).", "r²SCAN relaxation of the glass in our DFT code, 6 runs (101 atoms): 226 to 687 s each on 16 vCPUs (AMD EPYC, Intel Xeon).", "levels of the glass in our DFT code, once with HSE06 and twice with dielectric-dependent PBE0, 6 runs (101 atoms): 217 to 261 s each on 16 vCPUs (AMD EPYC).", "melt and quench of the insulator on the channel with PET-MAD, 10 runs (276 atoms): 920 to 2,690 s each on 16 vCPUs (AMD EPYC, Intel Xeon).", "r²SCAN relaxation of the stack in our DFT code, 10 runs (372 atoms): 213 to 1,163 s each on 16 vCPUs (AMD EPYC, Intel Xeon)."]}